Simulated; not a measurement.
{"formula": "KPbGaF6", "space_group": "P312", "property": "relaxed structure and formation energy", "method": {"name": "r²SCAN", "program": "dft", "known_error": "On oxides and halides in our tests, it missed measured formation enthalpies by 0.07 eV per atom and volumes by 1% on average. Its competing phases and elements may have used any of our builds. Put on one zero, their energies agreed within 0.13 meV per atom in nine of ten, but about one magnetic run in fifty ended in another state."}, "notes": ["A learned potential took the relaxation's first steps, and DFT finished it. No distortion of lower symmetry was looked for, except any that an order of spins or orbitals brings, so the crystal may be unstable against one.", "The values with spin–orbit coupling rest on a further run, with no atom moved. All the others leave it out. In our tests on four compounds of Pb, formation energies lay 0.12 eV per atom below measured enthalpies on average without the coupling, and 0.03 below with it.", "The hull is built from a list of measured and predicted phases of these elements, in the same method. Most of those were relaxed by a learned potential and then loosely by DFT, which in a few left the potential's cell as it was.", "Without spin–orbit coupling, which lowers free atoms of Tl, Pb, Bi and Po, the cohesive energy is too high.", "The formation energy is relative to bcc K, fcc Pb, α-Ga and F₂ molecules.", "Our list of phases has no other structure of this formula, so none was compared.", "Without spin–orbit coupling, the gap in r²SCAN of a halide of Tl or Pb is typically about 10% too narrow.", "With spin–orbit coupling a gap in r²SCAN is usually too narrow, so it needn't be nearer the real one than the gap without."], "values": {"formation_energy_eV_per_atom": -2.813, "energy_above_hull_meV_per_atom": 65, "cohesive_energy_eV_per_atom": 4.12, "band_gap_eV": 4.76, "gap_is_direct": false, "least_direct_gap_eV": 5.04, "density_g_per_cm3": 4.48, "volume_Å3_per_atom": 17.72, "magnetic_order": "none", "formation_energy_with_spin_orbit_eV_per_atom": -2.771, "band_gap_with_spin_orbit_eV": 4.46, "least_direct_gap_with_spin_orbit_eV": 4.73, "dimensions_of_bonding": 3, "is_polar": false, "nearest_neighbours_Å": {"Ga–F": 1.91, "Pb–F": 2.44, "K–F": 2.7}, "neighbours": {"K": "6 F at 2.70 Å [KF₆ octahedron, angles 80 to 100°]", "Pb": "6 F at 2.44 Å", "Ga": "6 F at 1.91 Å [GaF₆ octahedron]", "F": "1 Ga at 1.91 Å, 1 Pb at 2.44 Å and 1 K at 2.70 Å"}, "shortest_distances_of_other_pairs_Å": {"Pb–Ga": 3.43}, "lowest_mixture_of_other_formulas": [{"formula": "Pb5Ga3F19", "space_group": "I4cm", "share_of_atoms": 0.5, "formation_energy_eV_per_atom": -2.746, "structure_is_from": "the Materials Project"}, {"formula": "K2GaF5", "space_group": "C2/m", "share_of_atoms": 0.444, "formation_energy_eV_per_atom": -3.066, "structure_is_by_analogy": true}, {"formula": "PbF2", "space_group": "Fm-3m", "share_of_atoms": 0.056, "formation_energy_eV_per_atom": -2.557, "structure_is_from": "the Materials Project"}], "energy_above_that_mixture_meV_per_atom": 65}, "structure": {"cell": {"a": 5.933, "c": 5.23}, "sites": [["K", "1a", 0, 0, 0], ["Pb", "1d", "1/3", "2/3", 0.5], ["Ga", "1f", "2/3", "1/3", 0.5], ["F", "6l", 0.403, 0.0665, 0.7055]], "relaxed_in": "r²SCAN", "before_relaxation": {"source": "a calculated one from the Alexandria database", "space_group": "P312", "cell": {"a": 6.011, "c": 5.329}, "sites": [["K", "1a", 0, 0, 0], ["Pb", "1d", "1/3", "2/3", 0.5], ["Ga", "1f", "2/3", "1/3", 0.5], ["F", "6l", 0.4024, 0.0642, 0.7048]]}}, "notes_on_the_results": {"notes": ["Through its 6 F, Pb shares edges with 3 Ga. Through its 6 F, Ga shares edges with 3 Pb. That count leaves out K.", "No moments survive from a start with parallel spins.", "The band gap is indirect, from a point near k = (0.32, 0.32, 0.29) to A. The least direct gap lies at A. Here k is in the reciprocal axes of the conventional cell."]}, "run_times": {"relaxation_and_ground_state": ["The learned potential PET-MAD, first guess at the structure, which DFT may not use (9 atoms): 7 s on 4 vCPUs (Intel Xeon).", "r²SCAN single point, 3 runs (9 atoms): from 6 s (4×4×4 k-mesh) to 13 s (7×7×7 k-mesh) on 4 vCPUs (Intel Xeon), summing to 32 s.", "r²SCAN relaxation (9 atoms, 80 k-points, 6 steps): 10 s on 4 vCPUs (Intel Xeon).", "r²SCAN single point with band energies, 3 runs (9 atoms, 80 k-points): from 7 s (bands at 12 k-points) to 15 s (bands at 68 k-points) on 4 vCPUs (Intel Xeon), summing to 30 s.", "r²SCAN+SOC single point with band energies (9 atoms, 4×4×4 k-mesh, bands at 11 k-points): 15 s on 4 vCPUs (Intel Xeon).", "r²SCAN+SOC single point with band energies (9 atoms, 4×4×4 k-mesh, with a search for the band edges over many further k-points): 5 s on 16 vCPUs (Intel Xeon).", "Together these used 7.6 vCPU-minutes."]}}